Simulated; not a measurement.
{"material": "amorphous Hf₈₅Mg₁₀Al₅ oxide", "family": "amorphous high-κ oxides", "design": {"base": "Hf", "second": "Al", "second_percent": 5, "third": "Mg", "third_percent": 10, "fourth": null, "fourth_percent": 0, "nitrogen": 0}, "nominal_atomic_percent": {"Al": 1.74, "Hf": 29.57, "Mg": 3.48, "O": 65.22}, "method": "One cell of this glass, which learned potentials quenched from the melt and DFT then relaxed. One cell's values scatter about the glass's. Springs kept the hot anions from pairing. So fast a quench leaves more disorder than a real glass has, and the composition may really crystallise or unmix. VASP then calculated the cells in r²SCAN+rVV10 at one k-point, without spin. A cell counts as relaxed if no force is over 0.15 eV/Å. A learned potential proposes how the ions follow a strain or a field, and directions in which it slides are pinned. That can leave one cell's modulus a fifth too high. The moduli are Voigt's averages, an upper bound. Neighbours are counted within 1.32 times the cation's usual distance to its three nearest anions, and their means are over the cations. The mean bond length averages each kind of bond's median. The formation energy is from the elements' crystals and molecules, whose runs had their own cutoff and k-meshes, with no correction. The electrons' responses are plain r²SCAN's. The spectrum is of independent electrons on a finer mesh, with the empty bands raised by HSE06's shift. Tauc's line is fitted where α is 30,000 to 200,000 per cm, and no gap is given where it ends well below the cells' lowest transitions. The index is at 633 nm, from ε∞ in a finite field, with that spectrum's dispersion.", "check_against_measurements": {"summary": "Against measurements on dense films and bulk glasses of oxides and oxynitrides, this method's mean error, and its root-mean-square error in a change, were: density 1% low and 5% (45 cases); Young's modulus 18% low and 21% (29 cases); index 1% high and 3% (34 cases); dielectric constant κ 3% low and 37% (76 cases); Tauc gap 13% low and 23% (31 cases, and 1 with no value). Over amorphous materials of all sorts, they were 1% high and 2% for 50 bond lengths, and 1% high and 13% for 53 coordination numbers. No formation energy or thermal conductivity was compared.", "properties": {"density": {"bar": "met", "least_change_taken_as_resolved": "12%"}, "Young's modulus": {"bar": "missed, with an error in a change of 21% (23% among films), against a bar of 11% and 64% for predicting no change", "least_change_taken_as_resolved": "26%"}, "refractive index": {"bar": "missed, with an error in a change of 4.1% among films, against a bar of 3.5% and 19% for predicting no change", "least_change_taken_as_resolved": "7%"}, "dielectric constant κ": {"bar": "missed, with an error in a change of 37% (45% among films), against a bar of 15% and 90% for predicting no change", "least_change_taken_as_resolved": "57%"}, "Tauc gap": {"bar": "missed, with an error in a change of 23%, against a bar of 9% and 39% for predicting no change", "least_change_taken_as_resolved": "26%"}, "mean bond length": {"bar": "missed, with an error in a change of 2.7% among films, against a bar of 2% and 22% for predicting no change", "least_change_taken_as_resolved": "4%"}, "mean coordination number": {"bar": "missed, with an error in a change of 13% (15% among films), against a bar of 10% and 69% for predicting no change", "least_change_taken_as_resolved": "17%"}}}, "atoms_in_the_cell": {"Al": 2, "Hf": 29, "Mg": 4, "O": 65}, "density_g_per_cm3": 9.1, "youngs_modulus_gpa": 183.764, "mean_coordination": 6.457, "mean_bond_length_angstrom": 2.105, "formation_energy_ev_per_atom": -3.671, "static_dielectric_constant": 19.199, "refractive_index": 2.076, "tauc_gap_ev": 5.532, "bulk_modulus_gpa": 160.332, "shear_modulus_gpa": 70.194, "electronic_dielectric_constant": 4.19, "hse06_gap_between_levels_at_gamma_ev": 5.516, "failures": [], "structure_from_the_learned_potential": {"cubic_cell_side_angstrom": 10.546, "positions_angstrom": {"Al": [[9.931, 9.503, 8.965], [0.871, 5.843, 6.144]], "Hf": [[1.874, 1.042, 8.651], [9.487, 8.686, 6.117], [1.976, 9.812, 0.814], [7.443, 8.5, 10.453], [4.347, 5.5, 4.672], [0.116, 3.917, 10.474], [2.817, 2.424, 2.58], [1.246, 1.035, 5.144], [8.373, 6.234, 8.195], [9.74, 3.076, 7.425], [0.038, 7.131, 0.933], [7.712, 8.499, 3.312], [6.95, 0.418, 7.521], [2.671, 6.826, 9.476], [5.522, 5.339, 9.811], [6.115, 0.561, 1.938], [4.344, 9.801, 4.756], [6.418, 3.682, 7.12], [8.364, 5.808, 5.064], [4.529, 2.171, 10.349], [2.824, 3.882, 7.346], [9.783, 0.645, 1.32], [7.661, 5.717, 1.856], [8.236, 1.118, 4.482], [4.563, 9.629, 9.165], [2.428, 8.365, 6.813], [1.125, 8.524, 3.67], [10.27, 3.794, 3.2], [4.501, 7.936, 1.787]], "Mg": [[2.742, 5.27, 1.65], [5.074, 2.446, 4.722], [7.65, 2.984, 10.144], [5.749, 7.834, 6.956]], "O": [[8.305, 4.49, 3.403], [9.209, 4.571, 9.16], [8.096, 10.376, 2.401], [9.818, 6.637, 6.71], [9.338, 7.666, 4.236], [3.662, 5.159, 8.686], [6.469, 8.945, 8.633], [1.337, 1.018, 1.76], [1.306, 2.659, 4.052], [9.37, 2.485, 0.597], [3.21, 0.488, 10.169], [8.739, 10.012, 7.607], [10.481, 10.021, 4.637], [4.523, 3.247, 6.479], [9.61, 5.215, 1.29], [8.753, 10.079, 10.39], [2.989, 10.079, 7.835], [4.108, 6.272, 0.432], [3.978, 3.794, 3.657], [5.745, 3.461, 9.13], [1.184, 8.187, 10.213], [5.745, 9.615, 0.49], [1.846, 1.874, 6.797], [4.069, 7.841, 8.204], [9.223, 7.826, 9.26], [6.895, 1.875, 6.005], [7.629, 7.402, 6.451], [6.599, 4.469, 0.802], [1.315, 5.618, 10.469], [3.529, 1.149, 4.34], [1.229, 3.809, 1.815], [5.599, 9.291, 3.23], [6.337, 5.65, 7.925], [0.55, 0.068, 9.928], [0.508, 9.262, 7.44], [7.027, 6.646, 3.696], [6.466, 1.784, 0.508], [4.201, 7.798, 5.526], [3.048, 2.626, 8.951], [5.511, 10.011, 6.327], [9.78, 1.821, 5.823], [0.783, 4.328, 7.149], [3.936, 6.446, 2.976], [2.322, 9.693, 5.153], [4.229, 1.173, 1.766], [1.214, 7.457, 5.338], [7.929, 2.275, 8.236], [6.41, 7.475, 1.525], [8.365, 4.477, 6.697], [7.908, 9.751, 5.012], [10.393, 5.064, 4.738], [1.689, 6.758, 7.738], [5.439, 0.874, 8.746], [0.224, 9.22, 1.855], [0.372, 2.516, 8.991], [2.869, 9.102, 2.624], [3.507, 8.574, 0.094], [6.181, 4.888, 5.374], [2.709, 5.268, 5.765], [7.262, 6.506, 9.986], [8.71, 7.664, 1.578], [1.225, 6.83, 2.444], [6.484, 1.626, 3.59], [9.505, 1.871, 3.104], [3.608, 3.519, 0.956]]}}, "structure_relaxed_by_dft": {"cubic_cell_side_angstrom": 10.513, "positions_angstrom": {"Al": [[9.925, 9.451, 8.969], [0.867, 5.831, 6.141]], "Hf": [[1.861, 1.021, 8.61], [9.474, 8.656, 6.104], [1.986, 9.791, 0.819], [7.417, 8.461, 10.43], [4.344, 5.523, 4.663], [0.12, 3.905, 10.43], [2.817, 2.439, 2.558], [1.228, 1.046, 5.097], [8.337, 6.204, 8.177], [9.7, 3.056, 7.403], [0.019, 7.117, 0.906], [7.682, 8.468, 3.318], [6.945, 0.397, 7.491], [2.656, 6.807, 9.44], [5.485, 5.304, 9.787], [6.099, 0.559, 1.929], [4.322, 9.792, 4.729], [6.392, 3.656, 7.095], [8.338, 5.783, 5.052], [4.521, 2.148, 10.3], [2.802, 3.861, 7.313], [9.763, 0.644, 1.33], [7.622, 5.693, 1.846], [8.213, 1.103, 4.457], [4.556, 9.591, 9.121], [2.434, 8.343, 6.781], [1.111, 8.491, 3.65], [10.245, 3.803, 3.181], [4.488, 7.929, 1.772]], "Mg": [[2.745, 5.268, 1.653], [5.062, 2.475, 4.689], [7.639, 2.972, 10.11], [5.733, 7.798, 6.929]], "O": [[8.28, 4.471, 3.391], [9.157, 4.534, 9.132], [8.073, 10.348, 2.422], [9.785, 6.617, 6.709], [9.305, 7.63, 4.232], [3.633, 5.134, 8.662], [6.46, 8.892, 8.602], [1.343, 1.015, 1.783], [1.316, 2.694, 4.038], [9.349, 2.482, 0.605], [3.198, 0.477, 10.122], [8.731, 9.957, 7.613], [10.426, 9.991, 4.608], [4.504, 3.233, 6.453], [9.572, 5.2, 1.276], [8.725, 10.032, 10.376], [3.001, 10.048, 7.791], [4.094, 6.265, 0.433], [3.962, 3.815, 3.632], [5.731, 3.44, 9.093], [1.172, 8.191, 10.161], [5.716, 9.575, 0.488], [1.816, 1.867, 6.76], [4.06, 7.805, 8.16], [9.213, 7.773, 9.279], [6.877, 1.866, 5.981], [7.604, 7.36, 6.431], [6.549, 4.438, 0.814], [1.296, 5.614, 10.421], [3.519, 1.163, 4.311], [1.236, 3.804, 1.789], [5.576, 9.27, 3.218], [6.307, 5.632, 7.907], [0.543, 0.087, 9.927], [0.53, 9.258, 7.433], [6.981, 6.621, 3.697], [6.463, 1.76, 0.487], [4.185, 7.761, 5.481], [3.042, 2.599, 8.903], [5.479, 9.97, 6.31], [9.743, 1.815, 5.791], [0.773, 4.321, 7.148], [3.925, 6.443, 2.962], [2.304, 9.671, 5.127], [4.212, 1.164, 1.741], [1.175, 7.451, 5.336], [7.91, 2.243, 8.21], [6.397, 7.458, 1.533], [8.334, 4.459, 6.686], [7.871, 9.714, 5.031], [10.363, 5.05, 4.738], [1.676, 6.744, 7.706], [5.433, 0.864, 8.707], [0.22, 9.188, 1.846], [0.368, 2.494, 8.961], [2.869, 9.079, 2.622], [3.491, 8.543, 0.079], [6.165, 4.857, 5.353], [2.695, 5.268, 5.743], [7.241, 6.462, 9.985], [8.682, 7.637, 1.6], [1.213, 6.802, 2.428], [6.457, 1.632, 3.571], [9.498, 1.868, 3.099], [3.611, 3.525, 0.922]]}}, "run_times": ["melt and quench on the learned potential PET-MAD-S 1.6 (with VASP's single points, to correct its pressure), 6 runs (98 to 101 atoms): 2,801 to 7,864 s each on 4 vCPUs (AMD EPYC, Intel Xeon).", "r²SCAN+rVV10 relaxation in VASP, 6 runs (98 to 101 atoms): 353 to 877 s each on 16 vCPUs (AMD EPYC, Intel Xeon).", "r²SCAN response to a field in VASP, 4 runs (98 to 101 atoms): 1,023 to 2,465 s each on 16 vCPUs (AMD EPYC, Intel Xeon).", "r²SCAN+rVV10 force constants in VASP, 4 runs (98 to 101 atoms): 613 to 880 s each on 16 vCPUs (AMD EPYC, Intel Xeon).", "r²SCAN+rVV10 elastic constants in VASP, 6 runs (98 to 101 atoms): 1,000 to 1,740 s each on 16 vCPUs (AMD EPYC, Intel Xeon).", "HSE06 levels in VASP, 4 runs (98 to 101 atoms): 261 to 332 s each on 16 vCPUs (AMD EPYC, Intel Xeon).", "r²SCAN optical spectrum in VASP, 4 runs (98 to 101 atoms): 524 to 811 s each on 16 vCPUs (AMD EPYC, Intel Xeon)."]}